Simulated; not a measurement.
{"formula": "YMg5Pt6", "space_group": "P2/m", "property": "optical response and colour of a metal", "method": {"name": "r²SCAN", "program": "dft", "known_error": "In our tests on 21 metals, its reflectance near 633 nm missed the measured one by 4 percentage points in the median, but by 19 to 28 in copper, TiN and AuAl₂, and in an earlier test by 38 in VN."}, "notes": ["The spectrum is that of independent particles, without local fields or spin–orbit coupling. The free electrons' damping isn't calculated, but taken as 0.1 eV. The transitions between bands are smeared by 0.1 eV, and their lifetimes, which would smooth peaks and dips, are left out.", "A reflectance is a flat surface's at normal incidence, and the colour is that of its mirror reflection in daylight. They and ε are means over polarisations. The film is free-standing and has that mean ε, and the sunlight is AM1.5G. The sphere is far smaller than the wavelength, and a value for a range is a mean over photon energy.", "The lowest plasmon is taken as the first energy at which ε₁ rises through zero with an ε₂ under 2, or under 5 if that zero is sharp. The strongest peak of energy loss can lie far higher. Over 8 eV ε₁ often grazes zero, so the plasmon can be many eV wide, and another zero could have counted. Its energy hasn't been tested against measurement."], "structure": {"cell": {"a": 4.699, "b": 6.077, "c": 7.024, "beta": 99.59}, "sites": [["Y", "1a", 0, 0, 0], ["Mg", "1b", 0, 0.5, 0], ["Mg", "2m", 0.3465, 0, 0.6621], ["Mg", "2n", 0.3401, 0.5, 0.6702], ["Pt", "2j", 0.5, 0.2627, 0], ["Pt", "4o", 0.1637, 0.2584, 0.3417]], "relaxed_in": "r²SCAN", "starting_structure": "a calculated one from the Alexandria database"}, "values": {"unscreened_plasma_energy_of_free_electrons_eV": 5.7, "least_unscreened_plasma_energy_over_polarisations_eV": 4.66, "polarisation_of_plasmon_and_onset": "in the direction in which the crystal conducts best", "lowest_plasmon_eV": 15.51, "interband_onset_eV": null, "reflectance_percent": {"450 nm": 56, "550 nm": 63, "633 nm": 64, "650 nm": 64}, "permittivity_at_633_nm": {"ε1": -10, "ε2": 19}, "interband_ε2": {"0.5 eV": 70, "0.75 eV": 38, "1 eV": 31, "1.25 eV": 27, "1.5 eV": 26, "2 eV": 18, "3 eV": 10, "5 eV": 5.5}, "plasmonic_quality_−ε1/ε2_at_633_nm": 0.52, "colour_CIELAB": {"L*": 83, "a*": -1, "b*": 6, "C*": 6}, "sunlight_absorbed_by_an_opaque_piece_percent": 32, "daylight_through_a_10_nm_film_percent": 26, "width_of_hyperbolic_range_eV": 0.0, "absorption_of_a_small_sphere_in_water_um2_per_um3": {"400 to 700 nm": 19, "700 to 1350 nm": 4.5}, "mean_interband_ε2_from_800_to_2500_nm": 35}, "ground_state": {"method": "r²SCAN", "program": "dft", "energy_above_hull_meV_per_atom": 47, "magnetic_order": "none"}, "notes_on_the_results": {"notes": ["The free electrons' plasma energy is 5.70 eV (7.1 at 41° from a, 5.1 at 31° from c and 4.7 along b). The plasmon is given for light polarised in the direction in which the crystal conducts best. That polarisation's ε₁ first rises through zero at 4.56 eV, but with an ε₂ of 5.4 that is too damped to count as a plasmon. The lowest zero that is sharp, or has little loss, is the plasmon at 15.51 eV.", "For light polarised in the direction in which the crystal conducts best, the ε₂ of the transitions between bands is already over 1 at 0.3 eV, the lowest energy that is looked at, so no onset is given. A clear window, in which it stays under 1 just above the plasmon, is looked for only where the plasmon lies under 5 eV.", "At 633 nm, by axis, ε is −15 + 21i along b, −8.9 + 19i at 28° from c and −6.4 + 17i at 38° from a. Depending on the polarisation, the reflectance runs from 60 to 70%, a contrast of 10 points.", "The absorption of a small sphere of it in water has no strong, clear peak between 0.5 and 5 eV, but rises to 75 μm² per μm³ by 5 eV. The sphere's plasmon needs ε₁ near −3.5 and a small ε₂.", "From 6.35 eV to 6.59 eV, ε₁ is negative for one polarisation and positive for another, and that is the widest of several such stretches. But to count as hyperbolic it has to be larger in size than ε₂ in both, and no such range is 0.05 eV wide. Within that stretch it comes nearest at 6.48 eV, where ε is −0.44 + 4.3i at 38° from c and 0.13 + 4.5i at 48° from a.", "The remaining notes are on the crystal's structure and ground state.", "Started from a learned potential's guess instead, DFT relaxes the crystal into another form, with space group Cmmm and 16.44 Å³ per atom, which is 4 meV per atom lower."]}, "run_times": {"this_property": ["r²SCAN single point with independent-particle optics (12 atoms, 288 k-points, 181 bands, k·p interpolation between the k-points): 1.9 min on 16 vCPUs (AMD EPYC)."]}}